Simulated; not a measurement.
{"material": "amorphous Al₃₃Si₃₁Hf₂₄Mg₁₂ oxide", "nominal_atomic_percent": {"Al": 12.15, "Hf": 8.84, "Mg": 4.42, "O": 63.17, "Si": 11.42}, "how_its_cells_were_made": "The learned potential PET-MAD-S 1.6 cooled 6 melts of about 99 atoms (starting temperature 4100 to 4400 K) at 91 to 96 K/ps, with its pressure corrected to DFT's, to 45% of their starting temperature, and then to 300 K in a few ps. VASP, in r²SCAN+rVV10 without spin, then relaxed each glass's atoms and volume at 0 K. Springs kept the hot anions from pairing. So fast a quench leaves more disorder than a real glass has, and the composition may really crystallise or unmix.", "cell": "Number 6 of 6. One cell's values scatter about the glass's.", "atoms_in_the_cell": {"Al": 12, "Hf": 9, "Mg": 4, "O": 62, "Si": 11}, "structure": {"method": "A learned potential's quench, last relaxed in r²SCAN+rVV10 by our DFT code.", "cubic_cell_side_angstrom": 10.633, "positions_angstrom": {"Al": [[5.9, 8.38, 5.98], [6.37, 3.71, 10.07], [8.33, 9.52, 9.59], [2.4, 4.0, 3.46], [4.51, 9.36, 3.14], [2.83, 5.42, 5.58], [5.83, 5.73, 5.86], [0.18, 4.32, 1.12], [1.59, 9.06, 4.25], [0.25, 1.59, 2.65], [2.1, 1.54, 7.44], [4.03, 1.15, 9.78]], "Hf": [[3.25, 1.6, 1.83], [8.97, 4.93, 7.33], [2.14, 6.78, 2.37], [8.63, 1.72, 0.5], [6.95, 7.22, 2.66], [6.24, 6.85, 9.05], [5.92, 3.82, 2.96], [3.09, 7.24, 7.97], [3.78, 4.66, 10.63]], "Mg": [[6.48, 2.94, 5.9], [9.16, 1.35, 7.94], [5.09, 9.2, 10.49], [0.23, 3.39, 5.73]], "O": [[2.85, 8.72, 3.07], [3.51, 6.12, 1.2], [7.25, 10.28, 3.18], [5.11, 0.03, 8.84], [7.71, 0.71, 9.36], [4.37, 7.55, 9.48], [5.59, 4.15, 0.94], [1.79, 2.37, 3.0], [0.43, 9.79, 10.21], [3.51, 2.59, 0.12], [6.82, 8.7, 9.45], [10.26, 1.47, 9.72], [7.39, 9.21, 6.17], [6.55, 2.15, 4.11], [2.75, 5.38, 8.89], [1.64, 6.54, 6.37], [3.96, 0.07, 0.54], [10.07, 5.38, 5.6], [1.0, 0.03, 3.95], [9.59, 10.2, 5.44], [5.54, 2.31, 9.3], [0.06, 5.17, 8.42], [3.48, 0.8, 6.63], [0.65, 1.16, 6.55], [5.4, 4.98, 9.31], [3.92, 3.39, 2.67], [4.13, 5.95, 6.59], [8.24, 10.07, 0.66], [1.43, 7.87, 8.85], [6.07, 7.17, 4.62], [9.5, 7.88, 10.03], [4.36, 8.76, 7.1], [10.21, 2.04, 4.38], [1.38, 0.99, 1.08], [5.35, 4.34, 4.82], [1.41, 4.09, 10.47], [4.78, 9.59, 4.92], [4.8, 0.54, 2.91], [7.17, 5.31, 2.92], [8.67, 8.28, 2.66], [2.22, 9.26, 5.84], [1.79, 3.19, 7.89], [0.65, 7.55, 4.21], [9.19, 9.83, 8.01], [8.16, 5.91, 9.02], [6.87, 1.49, 7.1], [6.86, 1.84, 1.69], [7.12, 4.66, 6.6], [6.33, 7.03, 7.11], [2.05, 3.89, 5.22], [5.47, 8.45, 1.99], [9.39, 3.09, 7.08], [9.69, 5.52, 0.66], [1.05, 7.57, 0.89], [1.18, 4.93, 2.43], [7.31, 6.77, 0.57], [9.59, 0.41, 2.33], [9.75, 7.76, 6.43], [2.24, 0.85, 9.12], [10.01, 2.81, 1.58], [8.02, 3.27, 10.14], [3.05, 5.77, 3.89]], "Si": [[1.39, 4.43, 8.86], [0.54, 8.19, 10.15], [0.96, 0.66, 10.19], [8.93, 9.2, 6.53], [0.2, 6.82, 5.63], [0.05, 0.69, 5.12], [8.54, 9.83, 2.25], [6.4, 1.0, 3.0], [3.67, 9.9, 6.15], [6.33, 1.07, 8.53], [8.73, 6.44, 10.48]]}}, "density": {"method": "The volume that VASP's r²SCAN+rVV10 gave after the learned potential's quench.", "known_error": "It was 4% from the measured density (root mean square) in 45 oxide glasses and dense films.", "g_per_cm3": 4.6}, "thermal_conductivity": {"method": "Calculated by the harmonic theory of Allen and Feldman, in r²SCAN+rVV10 without spin, by our plane-wave PAW DFT code. That relaxed the cell's atoms again at its volume, to 0.003 eV/Å, and found its force constants by perturbation theory, at 500 eV and Γ. They were interpolated to 4×4×4 wavevectors, with the long-ranged forces of the Born charges. A mode's diffusivity sums its couplings to the others by the heat flux, and we gave that sum's delta function a Gaussian's standard deviation of 1.4 meV, which is four spacings of the lower half of the modes. The modes have Bose–Einstein statistics, and the structure is frozen at every temperature. Anharmonicity, the long free paths of sound waves, any electrons' heat and a film's interfaces are left out.", "known_error": "It usually reads low, and it failed its check on films. For about 55 bulk oxide glasses at room temperature, it gave a median 0.8 of the measured value, and 0.65 to 1.1 for eight in ten. About a quarter of those were measured as diffusivities, which we multiplied by our own heat capacities. For 19 oxide and nitride films the median was 0.8 too, but that range was 0.5 to 1.6, and it predicted the changes between one laboratory's films no better than assuming none. In–Zn and In–Ga–Zn oxides read 0.45 to 0.75, and no oxide of Hf or Zr could be checked. Other temperatures are nearly unchecked, and the cold values can be much lower still, as Si₃N₄'s was at 100 K.", "at_300_k_w_per_m_k": 0.805, "along_x_y_and_z_at_300_k_w_per_m_k": [0.777, 0.868, 0.77], "by_temperature_w_per_m_k": {"100 K": 0.363, "150 K": 0.525, "200 K": 0.647, "250 K": 0.738, "300 K": 0.805, "400 K": 0.893, "500 K": 0.945, "600 K": 0.977}}, "dielectric_response": {"method": "Perturbation theory in r²SCAN+rVV10 by our DFT code, on a shifted 2×2×2 mesh, with the ions' part from the harmonic modes at Γ. One soft mode can dominate that part in a cell.", "known_error": "These weren't themselves checked against measurements. In 356 oxide cells both constants were a median 2% above those of a method in VASP, whose static constant erred by about 25% against measured oxides. That one was 1.6 to 1.8 times too high for five of nine films with much La or Zr, and only 0.4 to 0.6 of the four highest measured constants, those of Nb₂O₅, SrTa₂O₆, LaLuO₃ and a bismuth borate.", "electronic_dielectric_constant": 2.97, "static_dielectric_constant": 9.11, "mean_born_charges_e": {"Al": 2.84, "Hf": 4.49, "Mg": 2.13, "O": -1.92, "Si": 3.27}}, "run_times": ["r²SCAN+rVV10 relaxation, perturbation theory with a field and Allen–Feldman sums in our DFT code (98 atoms): 327 s on 16 vCPUs (AMD EPYC)."]}